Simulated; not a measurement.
{"material": "amorphous SiO₂/largely crystalline HfO₂ with an oxide layer of 75% Nb and 25% Ba", "family": "dipole layers between amorphous silica and largely crystalline hafnia", "design": {"dopant": "Nb", "codopant": "Ba", "share": 25}, "added_cations_1e14_per_cm2": {"Ba": 1.81, "Nb": 5.44}, "method": "Learned potentials made this structure. NEP89 quenched the two films, and PET-MAD relaxed them, and then, with every mass set to 25 u, melted the middle of the stack at 5000 K, held it at 3200 K for 4.5 ps, cooled it to 1400 K in 9 ps and then to 100 K, and relaxed it. r²SCAN at 500 eV (PAW, Γ point, dipole correction) then relaxed it for up to 12 steps, towards 0.12 eV/Å. Atoms tagged 0 stayed where the potentials put them, and those tagged 2 moved as one body. The undoped stacks' and crystalline oxides' values were calculated beforehand in the DFT code, with the same PAW files. A threshold shift is the vacuum step of a blank, which is the same stack with a layer of HfO₂, less this stack's.", "check_against_measurements": "This method missed its check: for six elements, differences between mean shifts were 0.32 V off, where 0.25 was allowed and predicting no change gives 0.44. That supports a large change's direction, and not its size. The other quantities are unchecked. No measured shift was compared for Ba. No measured shift was compared for Nb.", "limits": "There is no silicon channel, gate metal or fixed charge, and the layer was put at the interface by hand. The potentials have no explicit long-range electrostatics. PET-MAD's energies favour large dipoles more than r²SCAN's do, so it probably exaggerates differences between layers. The slab's free faces can set its gap. The melt's height is fixed by an assumed volume for each oxide, which the added thickness mostly repeats.", "note": "This is one small glass. Its step scatters from glass to glass by 0.6 to 1.2 V, depending on the layer, so only the mean of many is a prediction. A state's shares are as the DFT code divides it among the atoms, and another division would give other shares.", "zero_of_the_shifts": "The blank only adds HfO₂ to HfO₂, which should shift nothing, yet its vacuum step lies 0.26 ± 0.05 V from that of the stack with no layer, for an unknown cause. So the zero of these shifts is unsure by about that much, and those from the blank were mostly more negative than the measured ones.", "threshold_shift_of_all_cells_V": {"mean": -0.672, "standard_error": 0.066, "cells": 127, "mean_from_the_stack_with_no_layer": -0.406}, "r2SCAN": {"vacuum_step_hafnia_less_silica_eV": -0.756, "slab_gap_eV": 3.225, "highest_filled_state_shares": {"Si": 0.0, "O": 0.95, "Hf": 0.05, "Nb": 0.0, "Ba": 0.0}, "lowest_empty_state_shares": {"Si": 0.01, "O": 0.3, "Hf": 0.01, "Nb": 0.68, "Ba": 0.0}, "threshold_shift_V": -0.724, "largest_force_left_eV_per_angstrom": 0.106, "dopants": {"Ba": {"effective_coordination_number": 4.97, "oxygen_bond_angstrom": 2.673, "share_of_its_oxygens_on_Si": 0.0, "share_of_its_oxygens_on_Hf": 0.55}, "Nb": {"effective_coordination_number": 4.44, "oxygen_bond_angstrom": 1.902, "share_of_its_oxygens_on_Si": 0.27, "share_of_its_oxygens_on_Hf": 0.32}}, "Si_O_Si_bridges": 45, "oxygens_on_one_Si": 6, "O_O_bonds": 0}, "structure_from_the_learned_potentials": {"cell_angstrom": [10.5, 10.5, 30.0], "elements": "Si O Si O O O O O O Si O O Si O O O Si O O O Si O O O Si O O O O O Si O Si Si Si Si Si Si O O O O O Si Si O O O Si O O Si O Si Si O O Si O Si O O O O Si O O O O O Si O O Hf O O O O O O O O Hf Hf O Hf O O Hf O O O O O O O O O Hf Hf Hf Hf Hf Hf Hf O Hf O O O O O Hf Hf Hf Hf O O O Hf O O O Hf O O O Hf O O O O O Hf Hf O O O O Hf O Hf O O O O O O O O O Nb Ba Nb O O O O O O Nb O Nb O O Ba Nb Nb O", "tags": "0010100110000100011111110000010100001110001101101101011001100100011011102112212211121121212121122212121112211112112122112222112222121221121212211111111111111111111111111", "positions_angstrom": [[4.132, 8.754, 6.001], [2.688, 8.373, 5.3], [7.718, 10.074, 12.378], [7.721, 10.191, 6.363], [8.597, 8.766, 12.013], [3.812, 10.216, 6.609], [1.936, 1.716, 6.12], [4.185, 3.036, 10.233], [1.326, 1.261, 17.191], [5.612, 3.394, 6.713], [0.353, 2.418, 8.21], [10.269, 0.332, 6.716], [8.254, 7.881, 8.537], [9.33, 2.923, 10.382], [8.756, 3.938, 7.972], [3.432, 5.638, 8.42], [9.342, 2.672, 8.803], [4.044, 0.449, 10.624], [0.406, 0.317, 15.095], [6.738, 2.64, 10.657], [3.435, 7.69, 11.75], [5.832, 5.094, 10.408], [8.273, 3.302, 12.738], [1.313, 6.203, 9.892], [0.407, 1.832, 6.671], [3.043, 1.366, 8.389], [9.001, 9.326, 8.52], [4.945, 4.82, 6.29], [0.233, 7.231, 5.621], [6.176, 9.886, 11.887], [9.237, 6.753, 6.06], [3.341, 7.794, 10.116], [8.638, 3.799, 6.345], [2.546, 6.866, 9.045], [3.883, 5.871, 6.865], [1.753, 7.31, 6.147], [0.961, 6.056, 11.457], [7.212, 3.905, 13.801], [3.714, 9.131, 12.426], [9.83, 2.774, 5.844], [2.514, 5.866, 5.969], [5.71, 3.415, 8.318], [1.972, 2.174, 10.822], [1.893, 3.106, 12.159], [7.04, 8.724, 6.143], [5.882, 4.485, 12.972], [3.32, 3.514, 12.87], [8.46, 1.379, 8.325], [5.652, 3.567, 9.898], [8.373, 0.849, 11.639], [4.424, 7.41, 6.889], [8.513, 7.246, 11.517], [5.634, 8.903, 5.339], [5.89, 5.724, 11.898], [8.164, 2.417, 11.39], [9.16, 6.843, 7.682], [8.917, 5.226, 5.632], [3.287, 1.722, 9.961], [8.071, 7.255, 9.972], [3.354, 1.25, 6.821], [6.888, 8.104, 7.665], [9.947, 6.533, 11.79], [7.098, 3.296, 6.048], [4.581, 2.198, 6.309], [8.854, 0.055, 7.475], [1.124, 4.525, 11.941], [5.448, 10.355, 18.901], [1.863, 7.658, 7.766], [7.31, 6.426, 12.204], [4.644, 6.696, 12.149], [4.647, 10.442, 12.049], [8.114, 7.74, 5.397], [9.134, 1.488, 24.646], [6.686, 1.519, 19.455], [0.029, 5.014, 20.814], [6.325, 1.485, 24.696], [9.135, 4.99, 24.644], [8.005, 8.543, 20.987], [1.395, 3.236, 22.885], [3.89, 8.486, 24.647], [4.978, 6.115, 18.714], [2.653, 6.859, 19.199], [1.423, 8.426, 19.383], [10.429, 10.234, 24.273], [8.022, 4.956, 20.981], [4.17, 3.216, 20.584], [3.885, 1.492, 24.642], [5.34, 4.955, 20.842], [7.762, 1.487, 23.173], [5.292, 1.458, 20.892], [3.926, 6.736, 22.688], [7.852, 10.295, 13.957], [9.14, 8.488, 24.647], [7.973, 3.197, 19.067], [2.017, 7.029, 12.286], [3.882, 4.99, 24.648], [6.324, 4.986, 24.698], [3.92, 3.243, 22.687], [6.692, 4.891, 19.277], [5.179, 6.737, 24.273], [6.825, 8.631, 19.192], [2.513, 4.988, 23.171], [9.402, 3.281, 20.534], [9.326, 6.707, 20.521], [4.11, 6.666, 20.565], [6.645, 3.237, 22.884], [10.432, 6.737, 24.269], [6.929, 7.85, 14.728], [0.0, 8.507, 20.783], [7.951, 10.336, 19.121], [0.025, 1.484, 20.747], [9.171, 3.236, 22.69], [1.497, 4.984, 19.325], [1.486, 1.599, 19.323], [7.762, 4.987, 23.173], [4.1, 10.211, 20.539], [9.174, 10.235, 22.689], [1.075, 4.987, 24.694], [7.75, 6.733, 19.17], [9.35, 10.262, 20.603], [1.074, 1.486, 24.7], [6.331, 8.488, 24.699], [6.648, 10.236, 22.881], [5.174, 3.237, 24.271], [6.454, 5.27, 17.049], [7.869, 5.064, 14.673], [6.65, 6.738, 22.886], [5.182, 10.235, 24.271], [1.398, 10.237, 22.885], [3.924, 10.234, 22.69], [2.764, 8.534, 21.055], [9.174, 6.738, 22.687], [0.122, 10.244, 18.878], [2.517, 8.488, 23.173], [2.511, 1.487, 23.174], [2.769, 1.426, 21.007], [2.763, 3.184, 19.163], [1.401, 6.739, 22.879], [2.472, 5.083, 17.363], [10.425, 3.236, 24.273], [1.244, 8.658, 17.047], [7.766, 8.487, 23.174], [1.081, 8.485, 24.696], [3.231, 1.888, 15.305], [8.001, 1.498, 21.05], [2.764, 4.978, 20.99], [8.85, 9.999, 16.634], [3.941, 7.07, 16.1], [5.483, 3.155, 18.965], [9.147, 6.829, 16.381], [5.957, 0.186, 15.932], [4.502, 2.833, 14.212], [0.967, 6.198, 15.597], [4.243, 5.545, 16.957], [1.142, 2.217, 13.28], [0.199, 6.703, 18.953], [0.29, 3.3, 18.985], [2.692, 10.184, 19.06], [6.742, 8.255, 17.166], [4.614, 1.114, 13.15], [7.464, 6.487, 15.971], [6.414, 2.722, 14.567], [7.28, 9.56, 15.632], [5.26, 8.363, 20.456], [4.37, 4.302, 15.427], [3.835, 9.725, 16.698], [1.301, 2.043, 15.186], [0.19, 10.167, 16.888], [0.582, 3.591, 15.616]]}, "structure_after_r2SCAN": {"cell_angstrom": [10.5, 10.5, 30.0], "elements": "Si O Si O O O O O O Si O O Si O O O Si O O O Si O O O Si O O O O O Si O Si Si Si Si Si Si O O O O O Si Si O O O Si O O Si O Si Si O O Si O Si O O O O Si O O O O O Si O O Hf O O O O O O O O Hf Hf O Hf O O Hf O O O O O O O O O Hf Hf Hf Hf Hf Hf Hf O Hf O O O O O Hf Hf Hf Hf O O O Hf O O O Hf O O O Hf O O O O O Hf Hf O O O O Hf O Hf O O O O O O O O O Nb Ba Nb O O O O O O Nb O Nb O O Ba Nb Nb O", "tags": "0010100110000100011111110000010100001110001101101101011001100100011011102112212211121121212121122212121112211112112122112222112222121221121212211111111111111111111111111", "positions_angstrom": [[4.132, 8.754, 6.001], [2.688, 8.373, 5.3], [7.543, 9.98, 12.394], [7.721, 10.191, 6.363], [8.498, 8.705, 12.084], [3.812, 10.216, 6.609], [1.936, 1.716, 6.12], [4.114, 3.014, 10.233], [0.784, 0.9, 17.155], [5.612, 3.394, 6.713], [0.353, 2.418, 8.21], [10.269, 0.332, 6.716], [8.254, 7.881, 8.537], [9.23, 2.85, 10.404], [8.756, 3.938, 7.972], [3.432, 5.638, 8.42], [9.342, 2.672, 8.803], [3.936, 0.393, 10.592], [-0.11, -0.021, 15.025], [6.647, 2.53, 10.642], [3.409, 7.606, 11.739], [5.825, 5.028, 10.424], [8.046, 3.2, 12.799], [1.307, 6.166, 9.862], [0.407, 1.832, 6.671], [3.043, 1.366, 8.389], [9.001, 9.326, 8.52], [4.945, 4.82, 6.29], [0.233, 7.231, 5.621], [6.062, 9.798, 11.733], [9.237, 6.753, 6.06], [3.332, 7.779, 10.111], [8.638, 3.799, 6.345], [2.546, 6.866, 9.045], [3.883, 5.871, 6.865], [1.753, 7.31, 6.147], [0.937, 5.983, 11.421], [6.931, 3.756, 13.86], [3.609, 9.051, 12.417], [9.83, 2.774, 5.844], [2.514, 5.866, 5.969], [5.71, 3.415, 8.318], [1.868, 2.096, 10.791], [1.685, 2.972, 12.152], [7.04, 8.724, 6.143], [5.722, 4.475, 12.999], [3.1, 3.286, 12.923], [8.46, 1.379, 8.325], [5.598, 3.514, 9.903], [8.264, 0.78, 11.755], [4.424, 7.41, 6.889], [8.487, 7.205, 11.522], [5.634, 8.903, 5.339], [5.88, 5.667, 11.913], [8.05, 2.338, 11.424], [9.16, 6.843, 7.682], [8.917, 5.226, 5.632], [3.218, 1.697, 9.967], [8.062, 7.264, 9.974], [3.354, 1.25, 6.821], [6.888, 8.104, 7.665], [9.945, 6.529, 11.764], [7.098, 3.296, 6.048], [4.581, 2.198, 6.309], [8.854, 0.055, 7.475], [1.008, 4.436, 11.886], [4.769, 10.012, 18.908], [1.863, 7.658, 7.766], [7.336, 6.309, 12.198], [4.675, 6.696, 12.106], [4.541, 10.332, 11.986], [8.114, 7.74, 5.397], [8.423, 1.133, 24.644], [5.998, 1.174, 19.459], [-0.667, 4.651, 20.817], [5.614, 1.131, 24.694], [8.424, 4.636, 24.642], [7.303, 8.201, 20.985], [0.684, 2.882, 22.882], [3.18, 8.132, 24.645], [4.301, 5.769, 18.717], [1.972, 6.507, 19.187], [0.74, 8.074, 19.366], [9.718, 9.88, 24.271], [7.327, 4.606, 20.974], [3.481, 2.872, 20.586], [3.174, 1.138, 24.64], [4.646, 4.615, 20.844], [7.052, 1.133, 23.171], [4.599, 1.111, 20.89], [3.216, 6.381, 22.685], [7.408, 10.088, 13.986], [8.43, 8.134, 24.645], [7.292, 2.846, 19.07], [2.029, 6.887, 12.255], [3.172, 4.636, 24.646], [5.613, 4.631, 24.695], [3.209, 2.889, 22.685], [6.013, 4.541, 19.278], [4.468, 6.382, 24.271], [6.143, 8.297, 19.204], [1.803, 4.634, 23.169], [8.713, 2.919, 20.535], [8.634, 6.357, 20.524], [3.41, 6.318, 20.568], [5.934, 2.883, 22.882], [9.721, 6.382, 24.266], [6.431, 7.565, 14.728], [-0.7, 8.169, 20.753], [7.279, 9.991, 19.111], [-0.659, 1.126, 20.736], [8.46, 2.881, 22.688], [0.804, 4.626, 19.336], [0.813, 1.246, 19.308], [7.051, 4.633, 23.171], [3.406, 9.86, 20.545], [8.463, 9.881, 22.687], [0.365, 4.633, 24.692], [7.068, 6.397, 19.172], [8.669, 9.919, 20.593], [0.364, 1.131, 24.698], [5.621, 8.134, 24.696], [5.938, 9.882, 22.879], [4.464, 2.883, 24.269], [5.855, 4.999, 17.074], [7.586, 4.852, 14.837], [5.939, 6.384, 22.884], [4.471, 9.881, 24.269], [0.688, 9.883, 22.883], [3.214, 9.879, 22.688], [2.056, 8.18, 21.049], [8.464, 6.384, 22.685], [-0.539, 9.919, 18.84], [1.807, 8.134, 23.171], [1.8, 1.133, 23.172], [2.072, 1.074, 20.994], [2.086, 2.837, 19.156], [0.69, 6.384, 22.877], [1.791, 4.741, 17.349], [9.714, 2.881, 24.271], [0.61, 8.312, 17.034], [7.056, 8.133, 23.172], [0.371, 8.131, 24.694], [2.771, 1.48, 15.212], [7.308, 1.149, 21.046], [2.065, 4.627, 20.99], [8.259, 9.756, 16.617], [3.283, 6.721, 16.077], [4.798, 2.816, 18.973], [8.526, 6.668, 16.587], [5.345, -0.103, 15.825], [4.14, 2.5, 14.303], [0.153, 5.748, 15.643], [3.565, 5.218, 16.973], [0.826, 2.092, 13.201], [-0.481, 6.335, 18.97], [-0.395, 2.94, 18.981], [2.024, 9.82, 19.062], [6.091, 8.005, 17.153], [4.474, 0.95, 13.125], [6.892, 6.258, 16.083], [6.074, 2.581, 14.579], [6.71, 9.297, 15.59], [4.555, 8.013, 20.441], [3.868, 3.92, 15.543], [3.261, 9.363, 16.73], [0.821, 1.66, 15.094], [-0.389, 9.852, 16.853], [0.012, 3.13, 15.602]]}, "run_times": ["melt and quench of 2 cells with the learned potential PET-MAD, 64 runs (169 atoms): 2,236 to 5,344 s each on 4 vCPUs (AMD EPYC, Intel Xeon).", "r²SCAN relaxation, 127 runs (169 atoms): 127 to 1,087 s each on 16 vCPUs (AMD EPYC, Intel Xeon).", "HSE06 single point, 4 runs (169 atoms): 777 to 958 s each on 16 vCPUs (Intel Xeon)."]}